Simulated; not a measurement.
{"series": "Co(iPr-amd)2* → Co(iPr-amd)* + iPr-amd* (iPr-amd is N,N'-diisopropylacetamidinate, C8H17N2), on the clean faces of conductors", "what_changes": "the face", "about": "These values are gathered from the members' own records, and the series may have further members that aren't given here. A pair of members is compared in the methods that have both. The methods disagree on it if two put it in opposite orders, each by more than any stated margin, and it's otherwise too close to tell if one is within that margin. Signs are counted likewise. A percentage is null where the mean size is within the margin. Agreement between methods doesn't show that they're right.", "quantities": [{"quantity": "the reaction's energy, in eV", "methods_and_checks": ["Plane-wave PAW DFT. rev-vdW-DF2 made the structures and vibrations, from starts that learned potentials proposed, and r²SCAN+rVV10, optB88-vdW and RPBE are single points on those structures. optB88-vdW is close kin to rev-vdW-DF2, so their agreement shows little, and RPBE has no dispersion, so it binds large fragments too weakly. A star marks what is adsorbed. Each fragment is alone in its cell on a clean face, where a film that grows is crowded and rough. Energies are electronic, with no zero-point energy unless they say so. Against 9 binding energies of H, O and small molecules on Ru, Rh and Ir, derived from measurements, the mean absolute error was 0.33 eV (29% of the mean size) in rev-vdW-DF2, 0.49 (43%) in r²SCAN+rVV10, 0.33 (29%) in optB88-vdW and 0.29 (25%) in RPBE. In rev-vdW-DF2, all of them were too strong. RPBE's error is mostly that of NH₃ and two alkanes, which it binds too weakly or not at all. In rev-vdW-DF2, 7 differences between them of over 0.2 eV (0.61 on average) were 25% off, and 100% had the right sign. So rev-vdW-DF2 missed our pass mark (0.2 eV and 25%, with differences under 50% off and 85% right in sign). Trends between faces are barely tested. No measured case had a halogen, a precursor or a large ligand, or was on Mo or a compound. In all 26 whole reactions that were checked against tabulated enthalpies (of metal halides, carbonyls and RuO₄), all four methods put the way from the gaseous precursor to the film too far uphill, by a mean 1.6 to 1.9 eV a molecule (47% to 57% of the mean size). Their spread doesn't show this error, and how it's shared among the steps is unknown."], "members": [{"member": "Co(0001)", "rev-vdW-DF2": -0.56, "r²SCAN+rVV10": -0.61, "optB88-vdW": -0.42, "RPBE": -0.76}, {"member": "CoAl(110)", "note": "Co(iPr-amd)2* has a moment, but r²SCAN+rVV10 would make the whole slab a magnet. So that method ran without spin, and its energy includes rev-vdW-DF2's change with spin, of -0.14 eV. Co(iPr-amd)2* had the program's warning on its electronic state: unconfirmed state. Co(iPr-amd)* has a moment, but r²SCAN+rVV10 would make the whole slab a magnet. So that method ran without spin, and its energy includes rev-vdW-DF2's change with spin, of -0.46 eV. Co(iPr-amd)* had the program's warning on its electronic state: unconfirmed state.", "rev-vdW-DF2": -1.31, "optB88-vdW": -1.06, "RPBE": -0.94}, {"member": "CoSi(100)", "note": "Co(iPr-amd)2* has a moment, but r²SCAN+rVV10 would make the whole slab a magnet. So that method ran without spin, and its energy includes rev-vdW-DF2's change with spin, of -0.08 eV. Co(iPr-amd)* has a moment, but r²SCAN+rVV10 would make the whole slab a magnet. So that method ran without spin, and its energy includes rev-vdW-DF2's change with spin, of -0.00 eV.", "rev-vdW-DF2": -0.84, "r²SCAN+rVV10": -0.86, "optB88-vdW": -0.78, "RPBE": -1.46}, {"member": "CoSi₂(110)", "rev-vdW-DF2": -3.17, "r²SCAN+rVV10": -3.31, "optB88-vdW": -2.94, "RPBE": -3.39}, {"member": "CoSi₂(111)", "rev-vdW-DF2": -2.36, "r²SCAN+rVV10": -2.06, "optB88-vdW": -2.09, "RPBE": -2.55}]}, {"quantity": "the barrier, as the rise from the reactants to the highest of them, the top and the products, in eV"}]}